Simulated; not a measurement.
{"formula": "Ca6Al2O", "space_group": "C2/m", "property": "surface energy and work function", "of": {"face": "(2 0 -1)", "termination": "2 Ca, with Al at 0.09 Å beneath it as cut"}, "method": {"name": "r²SCAN on a slab", "program": "dft", "known_error": "In our r²SCAN tests on four faces of Fe and Ni, work functions were 0.25 to 1.0 eV too low, and Fe's mean surface energy matched measurement; other magnets' are untested."}, "notes": ["The slab was started in the crystal's magnetic order, and no other was tried at the face.", "The surface stress is rough: in our test on one face of a metal, it went from 0.8 to 1.9 N/m with the mesh and the thickness.", "The cut breaks 9.5 Ca–Al (3.30 Å) bonds per nm², for the two new faces together.", "The slab is bare and stoichiometric. A learned potential (PET-OMat) chose its cut and starting positions, from which r²SCAN relaxed it. A reconstruction may have been missed, and no other thickness was tried."], "caution": "Some of these results are doubtful; see the notes after them.", "structure": {"cell": {"a": 11.832, "b": 7.116, "c": 7.189, "beta": 127.43}, "sites": [["Ca", "4i", 0.2459, 0, 0.2946], ["Ca", "8j", 0.0271, 0.2389, 0.7902], ["Al", "4i", 0.2495, 0, 0.7468], ["O", "2a", 0, 0, 0]], "relaxed_in": "r²SCAN", "starting_structure": "a calculated one from the Alexandria database", "slab": {"atoms": 18, "thickness_A": 11.4, "surface_cell": {"a": 6.9, "b": 6.9, "gamma": 117.9}}}, "values": {"surface_energy_J_per_m2": 0.76, "work_function_eV": 3.52, "tensile_surface_stress_averaged_over_directions_N_per_m": 0.2, "outer_atoms_move_out_from_slab_middle_A": {"Ca": -0.16}}, "ground_state": {"method": "r²SCAN", "program": "dft", "energy_above_hull_meV_per_atom": 52, "magnetic_order": "ferromagnetic", "kind_of_order_is_decided_in_this_method": false}, "notes_on_the_results": {"notes": ["The final run, on a finer mesh than the relaxation's, leaves forces of up to 0.09 eV/Å, so the moves are rough.", "The remaining notes are on the crystal's structure and ground state.", "The magnetic order is undecided, since a rougher run with opposed spins, which are slight within the atomic spheres, ended near or below parallel spins and wasn't followed up. DFT often gives a metal weak moments that the real one lacks, so this one's may not be real."]}, "run_times": {"this_property": ["The learned potential PET-OMat, first guess at the structure, which DFT may not use (9 atoms): 9 s on 4 vCPUs (Intel Xeon).", "The learned potential PET-OMat, screening and relaxations of candidate slabs, 3 runs (at most 96 atoms): from 37 s (1 face) to 4.3 min (12 faces) on 16 vCPUs, summing to 5.8 min.", "r²SCAN relaxation in a fixed cell, 3 runs (spin-polarised, cell with vacuum): from 77 s (18 atoms, 36 k-points, 5 steps) to 8.2 min (36 atoms, 24 k-points, 8 steps) on 16 vCPUs (AMD EPYC), summing to 11 min.", "r²SCAN single point, 6 runs (spin-polarised): from 30 s (9 atoms, 768 k-points) to 5.5 min (36 atoms, 48 k-points, cell with vacuum) on 16 vCPUs (AMD EPYC), summing to 10 min.", "Together these used 7.2 vCPU-hours.", "These runs were for 3 cuts of its faces together."]}}